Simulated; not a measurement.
{"property": "hyperfine couplings of a paramagnetic defect, as ESR and ENDOR would see them", "host": "3C-SiC", "formula": "SiC", "defect": "B on a site of C next to B on a site of C", "symbol": "B_C–B_C", "charge": -1, "spin_S": "1/2", "method": "Every coupling is calculated by DFT, and not measured, in the plane-wave PAW program VASP 6.6.1 (a patched build), with the tensors as in Szász, Hornos, Marsman and Gali (Phys. Rev. B 88, 075202). Each is under its method's name: the screened hybrid HSE06; DD-PBE0, an unscreened hybrid with a share of 1/ε∞ = 0.153 of exact exchange (with ε∞ from r²SCAN in our DFT code); the meta-GGA r²SCAN; or the GGA PBEsol. With less exact exchange a trapped carrier tends to spread further. The cell has 216 sites, on r²SCAN's lattice from our DFT code, with the Γ point alone, a cutoff of 400 eV and the PAW files B, C and Si_GW. The starting structure and the spin came from an earlier search over sites, shapes and spins, in r²SCAN and HSE06 in our DFT code. HSE06 relaxed it at that spin, aiming at forces under 0.05 eV/Å. Each method was then made self-consistent at that one structure and spin, from HSE06's orbitals. The contact term includes VASP's perturbative term for the core's polarisation at B and C, which VASP finds with a GGA's potential in every method. It leaves out the frozen core's polarisation at Si. The calculation is scalar-relativistic, with no spin–orbit coupling, and so has no g shift and no orbital term. It has no vibrations either. Nuclear spins, moments and abundances are from EasySpin's table, after Stone (IAEA INDC(NDS)-0658 and 0650).", "lab_check": "For nuclei other than transition-metal guests' own, the method passed its check against 73 measured couplings of 45 centres: HSE06's median error in a coupling's size was 7%, with 65 within 30%. DD-PBE0's was 7%, r²SCAN's 10% and PBEsol's 19%. HSE06's median error in 16 measured quadrupole couplings' sizes was 8%, and 58 of 71 centres had the point group of their source's model. Signs weren't checked, and many of the measured values were read from abstracts or from others' tables. Another 8 measured centres have no finished calculation.", "known_error": "In tests in HSE06 on a few centres, the largest coupling of the atom with the most spin changed by up to 7% in a cell twice as large (5 centres, in SiC, AlN, Si₃N₄ and HfO₂), by up to 3% with a higher cutoff and finer grids (9 centres), and by under 1% when relaxed further (10). In the first two of those tests, weaker couplings changed by up to 11% and 6%. All of those were at the Γ point. For five more centres in smaller cells of InGaZnO₄, In₂O₃ and ZnO, three of them at a mean-value point, the higher cutoff and finer grids changed none by over 4%. In narrower gaps the spin reaches further, and the errors are larger: for Se⁺ in Si, in PBEsol, 512 sites on a mesh changed the nearest Si's coupling by about 20%, and a weaker one by over a factor of two. Each PAW file was tested on a few small radicals or free ions, against all-electron X2C in PySCF in the same functional, with the coupling's operator by our own code. Each isotope below has VASP's error in a for the worst test with s-like spin, and for the worst with pure p or d spin, whose a comes from polarisation alone, where there was such a test. Those errors are percentages of the all-electron HSE06 value, and a positive one lies on the side away from zero. With p or d spin, much of r²SCAN's and PBEsol's difference from HSE06 in a is this error in the core's treatment, so b and the atoms' spins compare the functionals more fairly. The field gradients weren't tested in that way. Quadrupole couplings of B, Zn, Ga, Ge and In may be somewhat off. Searching 61 defects again, with three times the random moves, found a lower state at 7 of their 183 stable charges (4%).", "definitions": "Couplings are for H = S·A·I, with the state's whole spin S, and include the sign of the isotope's magnetic moment. The isotropic part a is the contact term. The axial part b is half of the dipolar principal value of largest size, so an axial tensor has a + 2b along its axis and a − b across it. At g = 2, 28.0 MHz splits a line by 1 mT. Vzz is the electric field gradient's principal value of largest size, and η is |Vxx − Vyy|/|Vzz|. In the methods other than HSE06, b and Vzz are from the principal values whose axes lie nearest to HSE06's. An atom's spin is the net spin, in electrons, of all the space that is nearer to it than to any other atom, so a vacancy's is shared among its neighbours. The parts by angular momentum are those within its PAW sphere, which misses much of a diffuse orbital and can take in some of a neighbour's. Places are in Å from the defect's middle. They and the axes are in the Cartesian frame of the primitive cell below. A small v is a vacancy.", "notes": ["No mesh was run in this host to show the one k-point's error. In most centres in 4H-SiC a mesh moves some shell's coupling by over a tenth in PBEsol, so some here are probably as rough."], "structure_in_HSE06": {"in_words": "One B lies on a 4-fold site of C, with 4 Si at 1.92 to 1.97 Å. One B lies on a 4-fold site of C, with 4 Si at 1.92 to 1.96 Å. Those two atoms are 3.01 Å apart.", "atoms_as_element_x_y_z_spin": ["B 1.07 0.00 -1.06 0.24", "B -1.07 0.00 1.06 0.24", "Si 2.20 -1.09 0.04 0.00", "Si 0.04 -1.09 2.20 0.00", "Si -2.20 -1.09 -0.04 0.00", "Si -0.04 -1.09 -2.20 0.00", "Si 2.17 1.17 -2.17 0.06", "Si -2.17 1.17 2.17 0.06", "Si 0.00 1.26 0.00 0.11"]}, "spin_on_all_atoms_by_element": {"HSE06": {"B": 0.48, "C": 0.25, "Si": 0.27}, "DD-PBE0": {"B": 0.46, "C": 0.26, "Si": 0.27}, "r²SCAN": {"B": 0.47, "C": 0.28, "Si": 0.25}, "PBEsol": {"B": 0.42, "C": 0.31, "Si": 0.28}}, "isotopes": {"¹¹B": {"I": "3/2", "γ/2π_MHz/T": 13.663, "Q_barn": 0.04059, "natural_abundance_percent": 80.1, "tests_on_radicals": {"with s-like spin": {"all_electron_a_in_HSE06_MHz": 375, "VASP's_error_percent": {"HSE06": 1, "r²SCAN": 2, "PBEsol": 4}}, "with pure p spin": {"all_electron_a_in_HSE06_MHz": -22.0, "VASP's_error_percent": {"HSE06": 99, "r²SCAN": -81, "PBEsol": 5}}, "VASP's_error_in_b_in_HSE06_percent": 2}}, "²⁹Si": {"I": "1/2", "γ/2π_MHz/T": -8.465, "natural_abundance_percent": 4.6832, "tests_on_radicals": {"with s-like spin": {"all_electron_a_in_HSE06_MHz": -416, "VASP's_error_percent": {"HSE06": 1, "r²SCAN": -5, "PBEsol": 2}}, "with pure p spin": {"all_electron_a_in_HSE06_MHz": -145, "VASP's_error_percent": {"HSE06": 3, "r²SCAN": -15, "PBEsol": 8}}, "VASP's_error_in_b_in_HSE06_percent": -1}}, "¹³C": {"I": "1/2", "γ/2π_MHz/T": 10.708, "natural_abundance_percent": 1.07, "tests_on_radicals": {"with s-like spin": {"all_electron_a_in_HSE06_MHz": 288, "VASP's_error_percent": {"HSE06": 1, "r²SCAN": 9, "PBEsol": 5}}, "with pure p spin": {"all_electron_a_in_HSE06_MHz": 83.2, "VASP's_error_percent": {"HSE06": 5, "r²SCAN": 40, "PBEsol": 19}}, "VASP's_error_in_b_in_HSE06_percent": 3}}}, "about_the_shells": "No symmetry was imposed on the runs. The approximate point group has those of the crystal's operations that keep the nearby atoms within 0.07 Å (0.2 Å in a flexible network, if its bonds match), and the main spins and their couplings within 15%, in HSE06 or on a mesh if one was run. Spins and tensors are averaged over it, since the supercell and its k-point often have less symmetry than the defect. Where they split like nuclei by more than that, the group found is too low. A shell is the nuclei of one element that lie about as far from the defect's middle and whose principal values match within about 5% of the largest, by symmetry or by chance. Its values are their mean, and its place, neighbours and axis are those of one of them. Only the defect's own atoms, those with the most spin and the most strongly coupled are given, and none that lies nearly as close to the defect's image in the next cell. The values are for one frozen structure, whose spin can be gathered on fewer atoms than ESR finds. A real centre that hops or tunnels between like distortions shows their average, and one on another of the host's sites may differ.", "approximate_point_group": "C2v", "shells": [{"nucleus": "¹¹B", "count": 2, "role": "the defect's own and the one with the most spin in HSE06", "place_Å": "1.07 0.00 -1.07", "neighbours": "4 Si at 1.92 to 1.97 Å", "spin_on_each_atom": {"HSE06": 0.24, "DD-PBE0": 0.232, "r²SCAN": 0.233, "PBEsol": 0.208}, "spin_in_its_sphere_in_HSE06": {"s": 0.01, "p": 0.14}, "isotropic_a_MHz": {"DD-PBE0": 20.6, "r²SCAN": 37.1}, "core's_part_of_a_in_HSE06_MHz": -22.3, "axial_b_MHz": {"HSE06": 17.2, "DD-PBE0": 16.6, "r²SCAN": 17.2, "PBEsol": 14.6}, "principal_values_in_HSE06_MHz": [57.1, 5.82, 5.03], "axis_of_b_in_HSE06": "0.70 -0.11 -0.70", "quadrupole_coupling_eQVzz/h_MHz": {"HSE06": 1.47, "DD-PBE0": 1.42, "r²SCAN": 1.38, "PBEsol": 1.27}, "η_in_HSE06": 0.21}, {"nucleus": "²⁹Si", "count": 2, "place_Å": "-2.17 1.17 2.17", "from_the_nearest_atom_with_the_most_spin_Å": 1.96, "neighbours": "3 C at 1.89 to 1.91 Å and 1 B at 1.96 Å", "spin_on_each_atom": {"HSE06": 0.064, "DD-PBE0": 0.063, "r²SCAN": 0.061, "PBEsol": 0.059}, "spin_in_its_sphere_in_HSE06": {"s": 0.007, "p": 0.032, "d": 0.008}, "isotropic_a_MHz": {"DD-PBE0": -55.9, "r²SCAN": -55.4}, "axial_b_MHz": {"HSE06": -12.2, "DD-PBE0": -11.8, "r²SCAN": -11.6}, "principal_values_in_HSE06_MHz": [-83.0, -47.4, -45.3], "axis_of_b_in_HSE06": "-0.54 0.65 0.54"}, {"nucleus": "²⁹Si", "count": 1, "place_Å": "0.00 1.26 0.00", "from_the_nearest_atom_with_the_most_spin_Å": 1.96, "neighbours": "2 C at 1.88 Å and 2 B at 1.96 to 1.97 Å", "spin_on_each_atom": {"HSE06": 0.112, "DD-PBE0": 0.107, "r²SCAN": 0.1, "PBEsol": 0.097}, "spin_in_its_sphere_in_HSE06": {"s": -0.001, "p": 0.073, "d": 0.015}, "axial_b_MHz": {"HSE06": -26.6, "DD-PBE0": -25.1, "r²SCAN": -24.2, "PBEsol": -21.2}, "principal_values_in_HSE06_MHz": [56.0, 53.4, -25.0], "axis_of_b_in_HSE06": "0.71 0.00 -0.71"}, {"nucleus": "¹³C", "count": 2, "place_Å": "-3.27 0.04 3.27", "from_the_nearest_atom_with_the_most_spin_Å": 3.11, "neighbours": "4 Si at 1.88 to 1.91 Å", "spin_on_each_atom": {"HSE06": 0.048, "DD-PBE0": 0.048, "r²SCAN": 0.05, "PBEsol": 0.048}, "spin_in_its_sphere_in_HSE06": {"s": 0.004, "p": 0.027}, "isotropic_a_MHz": {"DD-PBE0": 18.0}, "core's_part_of_a_in_HSE06_MHz": -5.23, "axial_b_MHz": {"HSE06": 5.0, "DD-PBE0": 5.02, "r²SCAN": 5.31, "PBEsol": 4.94}, "principal_values_in_HSE06_MHz": [29.3, 14.3, 14.3], "axis_of_b_in_HSE06": "0.70 0.16 -0.70"}, {"nucleus": "²⁹Si", "count": 4, "place_Å": "0.04 -1.09 2.20", "from_the_nearest_atom_with_the_most_spin_Å": 1.92, "neighbours": "3 C at 1.89 to 1.90 Å and 1 B at 1.92 Å", "spin_on_each_atom": {"HSE06": 0.002, "DD-PBE0": 0.002, "r²SCAN": 0.0, "PBEsol": 0.004}, "spin_in_its_sphere_in_HSE06": {"s": -0.002, "p": -0.004, "d": 0.004}, "isotropic_a_MHz": {"DD-PBE0": 13.2, "r²SCAN": 15.8}, "axial_b_MHz": {"HSE06": 0.43, "DD-PBE0": 0.36, "r²SCAN": 0.55, "PBEsol": 0.22}, "principal_values_in_HSE06_MHz": [15.4, 14.3, 13.9], "axis_of_b_in_HSE06": "0.86 -0.45 0.24"}, {"nucleus": "²⁹Si", "count": 2, "place_Å": "-4.35 1.13 4.35", "from_the_nearest_atom_with_the_most_spin_Å": 4.79, "neighbours": "4 C at 1.88 to 1.89 Å", "spin_on_each_atom": {"HSE06": 0.007, "DD-PBE0": 0.007, "r²SCAN": 0.008, "PBEsol": 0.008}, "spin_in_its_sphere_in_HSE06": {"s": 0.001, "p": 0.004, "d": 0.002}, "isotropic_a_MHz": {"DD-PBE0": -4.25, "r²SCAN": -5.09}, "axial_b_MHz": {"HSE06": -1.53, "DD-PBE0": -1.56, "r²SCAN": -1.62, "PBEsol": -1.6}, "principal_values_in_HSE06_MHz": [-7.23, -2.79, -2.48], "axis_of_b_in_HSE06": "-0.58 0.58 0.58"}, {"nucleus": "¹³C", "count": 2, "place_Å": "5.44 0.04 -5.45", "from_the_nearest_atom_with_the_most_spin_Å": 6.19, "neighbours": "4 Si at 1.88 to 1.89 Å", "spin_on_each_atom": {"HSE06": 0.01, "DD-PBE0": 0.011, "r²SCAN": 0.012, "PBEsol": 0.013}, "spin_in_its_sphere_in_HSE06": {"p": 0.006}, "isotropic_a_MHz": {"DD-PBE0": 1.9, "r²SCAN": 3.34}, "core's_part_of_a_in_HSE06_MHz": -1.34, "axial_b_MHz": {"HSE06": 1.24, "DD-PBE0": 1.3, "r²SCAN": 1.43, "PBEsol": 1.46}, "principal_values_in_HSE06_MHz": [4.55, 0.87, 0.81], "axis_of_b_in_HSE06": "0.70 -0.09 -0.70"}, {"nucleus": "¹³C", "count": 4, "place_Å": "-1.08 -2.17 3.29", "from_the_nearest_atom_with_the_most_spin_Å": 3.11, "neighbours": "4 Si at 1.87 to 1.90 Å", "spin_on_each_atom": {"HSE06": 0.008, "DD-PBE0": 0.009, "r²SCAN": 0.009, "PBEsol": 0.01}, "spin_in_its_sphere_in_HSE06": {"p": 0.005}, "isotropic_a_MHz": {"DD-PBE0": 1.54, "r²SCAN": 2.15}, "core's_part_of_a_in_HSE06_MHz": -1.03, "axial_b_MHz": {"HSE06": 1.04, "DD-PBE0": 1.09, "r²SCAN": 1.15, "PBEsol": 1.2}, "principal_values_in_HSE06_MHz": [3.7, 0.7, 0.48], "axis_of_b_in_HSE06": "0.48 0.63 -0.61"}], "agreement_between_methods": {"about": "Each is against HSE06. The overlap is 1 − Σ|s − s′|/Σ(|s| + |s′|) over all atoms, and is 1 where their spins are the same. The counts and the mean are over the shells above that have a principal value of 5 MHz or more in HSE06, and the mean is of the changes' sizes, in the principal value whose axis lies nearest to that of HSE06's largest.", "DD-PBE0": {"overlap_of_the_atoms'_spins": 0.98, "shells_with_the_same_sign_of_a": "6 of 6", "same_strongest_shell": true, "mean_change_in_the_largest_principal_value_percent": 6}, "r²SCAN": {"overlap_of_the_atoms'_spins": 0.96, "shells_with_the_same_sign_of_a": "6 of 6", "same_strongest_shell": true, "mean_change_in_the_largest_principal_value_percent": 17}, "PBEsol": {"overlap_of_the_atoms'_spins": 0.91, "shells_with_the_same_sign_of_a": "6 of 6", "same_strongest_shell": true, "mean_change_in_the_largest_principal_value_percent": 21}}, "host_crystal": {"space_group": "F-43m", "primitive_cell_Å": ["2.1783 -2.1783 0.0000", "-2.1783 0.0000 -2.1783", "2.1783 2.1783 0.0000"], "supercell_matrix": [[-3, 0, 3], [-3, 0, -3], [-3, -6, -3]], "nearest_image_Å": 13.1}, "run_times": ["a rough start in PBEsol or PBEsol+U, an HSE06 relaxation, and the couplings in HSE06 and then in the three other methods, in VASP (216 atoms): 4,666 s on 16 vCPUs (Intel Xeon)."]}